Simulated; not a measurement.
{"property": "XPS core-level shifts at a defect", "host": "zinc-blende InP", "formula": "InP", "space_group": "F-43m", "defect": "Be on a site of In next to Sn on a site of In", "symbol": "Be_In–Sn_In(0)", "charge": 0, "series": ["Core-level shifts of Sn in zinc-blende InP", "Core-level shifts of Be in zinc-blende InP", "Core-level shifts of the host's atoms around a guest on a site of In next to Sn on a site of In in zinc-blende InP"], "method": "Every value is calculated by DFT, and not measured, in the plane-wave PAW program VASP 6.6.1. The cell has 216 sites, on a lattice from r²SCAN in our DFT code, with one mean-value k-point, a cutoff of 320 eV and the PAW files Be_GW, In, P_GW and Sn_d. The start is the lowest state of this charge in an earlier search of many sites, shapes and spins, in r²SCAN and HSE06. Its relaxation is in the meta-GGA r²SCAN, as a closed shell. That state's bonds, charges and core levels are used to choose at most three atoms, within 5.5 Å of the defect. On that structure, r²SCAN, the screened hybrid HSE06 and the GGA PBEsol give each one's binding energy as the difference of two total energies (ΔSCF), without and with a whole core hole. Its electron leaves the cell, the valence electrons relax, and the atoms and the other core electrons are held. The hole has no spin, and there is no spin–orbit coupling. Such an energy holds a constant of the PAW file, so only its shift is given, from a reference in the same supercell. Our own code aligns each cell with the perfect one by its far atoms' core levels, and takes out the potential of a charged defect's images, as Kumagai and Oba's point charges (Phys. Rev. B 89, 195205) in the crystal's calculated static permittivity. Bader charges are from critic2, with the smooth valence density summed in the whole density's basins, so they can differ from all-electron ones. The warm-ups start from neutral atoms' density, which in a charged cell draws a harmless warning from VASP's mixer (BRMIX).", "definitions": "A positive shift is to a higher binding energy. It's that between two peaks of one sample, with one Fermi level, in the limit of few defects. A defect that moves the Fermi level also moves all the peaks together, which isn't counted. A charged defect's own potential is counted, with no screening by free carriers or by a nearby defect of the other sign. The initial-state part is from the Kohn–Sham core level in the ground state, and the screening part is the rest, which is negative where the electrons screen the hole better than at the reference. The final state is the one that an SCF with a closed shell reached, and there are no satellites, widths or intensities. Few atoms lie beside a dilute defect, so a shift doesn't show that its peak could be seen. A small v is a vacancy.", "lab_check": "This method missed its lab check, whose mark was a mean miss of 25%. On 36 shifts of a host's atom with one or two known bonds changed, r²SCAN's mean miss was 0.63 eV, or 56% of the measured shifts' mean size (59% in HSE06 and 52% in PBEsol). Of the 34 that were measured at 0.3 eV or more, it gave 33 the right sign and 1 almost no shift, but it gave the smaller shift of Si–H in silicon the wrong sign. All are lines of O, C, Si, Ge or As, so no metal's line was checked, and none was measured at a lone defect in a bulk crystal. They are of the same bond at a surface, at an interface or in a film, where its strain, screening and charge differ. Our shift was too large in 13 of the 14 where our defect was charged (mostly O–H), and too small in 15 of the 22 where it was neutral. On 6 shifts between two forms of a guest, mostly in heavily doped or implanted samples, r²SCAN's mean miss was 2.55 eV (89%), with every sign right. Most of that miss is from two shifts in SiO₂ between forms of opposite charge, which it made about 2.5 times too large.", "known_error": "In our tests in r²SCAN, a cell about twice as large moved 35 shifts at 16 charged defects by a mean 0.02 eV (1.5% of their mean size) and at most 0.08, and 12 shifts at 6 neutral ones by a mean 0.04 eV (6%) and at most 0.15, at a deep defect in silicon. A cutoff of 600 eV with harder PAW files for the light elements moved 20 shifts by a mean 0.01 eV (0.7%). Like atoms' core levels in the perfect cells differ by up to 0.04 eV, and mostly by under 0.01, so a shift of under 0.1 eV means little. Searching 61 defects again, with three times the random moves, found a lower state at 7 of their 183 stable charges (4%).", "notes": ["With one k-point, atoms that should be alike beside a deep defect in silicon can differ in their places and shifts, and the most shifted of them is the one given. This host's narrow gap probably gives it the same error.", "For Be 1s, r²SCAN's initial-state shifts are rough, and so are its screening parts. The whole shifts aren't affected.", "In our tests on a few gas molecules, the frozen core of this PAW file for P made P 2p shifts about 8% larger than all-electron ΔSCF's in PySCF."], "lines": [{"line": "Sn 3d", "atom": "Sn1", "which": "the defect's own Sn", "neighbours_in_r²SCAN": "4 P at 2.53 to 2.55 Å", "Bader_charge_in_r²SCAN_e": 1.0, "against": "the line of Sn_In(+1) in the same crystal", "shift_eV": {"r²SCAN": -0.28, "HSE06": -0.29, "PBEsol": -0.27}, "agreement_between_methods": "The three methods agree on the sign. They span 0.02 eV, or 7% of their mean size.", "parts_in_r²SCAN_eV": {"initial_state": -0.28, "screening": 0.0}, "alignment_and_images_included_in_r²SCAN_eV": -0.21, "reference_sites_in_r²SCAN": [{"neighbours": "4 P at 2.53 Å", "Bader_charge_e": 1.01}]}, {"line": "Be 1s", "atom": "Be2", "which": "the defect's own Be", "neighbours_in_r²SCAN": "4 P at 2.23 to 2.30 Å", "Bader_charge_in_r²SCAN_e": 1.57, "against": "the line of Be_In(-1) in the same crystal", "shift_eV": {"r²SCAN": 0.32, "HSE06": 0.33, "PBEsol": 0.3}, "agreement_between_methods": "The three methods agree on the sign. They span 0.03 eV, or 9% of their mean size.", "alignment_and_images_included_in_r²SCAN_eV": 0.19, "reference_sites_in_r²SCAN": [{"neighbours": "4 P at 2.24 Å", "Bader_charge_e": 1.57}]}, {"line": "P 2p", "atom": "P6", "which": "the P whose bonds the defect changes most, or one of several such, which is on or near a site of its own, 2.3 Å from the nearest part of the defect", "neighbours_in_r²SCAN": "1 Be at 2.30 Å, 1 Sn at 2.54 Å and 2 In at 2.60 Å", "Bader_charge_in_r²SCAN_e": -0.98, "against": "the line of P in the perfect crystal", "shift_eV": {"r²SCAN": 0.26, "HSE06": 0.26, "PBEsol": 0.24}, "agreement_between_methods": "The three methods agree on the sign. They span 0.02 eV, or 8% of their mean size.", "parts_in_r²SCAN_eV": {"initial_state": 0.26, "screening": 0.0}, "alignment_and_images_included_in_r²SCAN_eV": -0.02, "reference_sites_in_r²SCAN": [{"neighbours": "4 In at 2.56 Å", "Bader_charge_e": -0.82}]}], "structure_in_r²SCAN": {"shape": "One Sn lies on a 4-fold site of In, with 4 P at 2.53 to 2.55 Å. One Be lies on a 4-fold site of In, with 4 P at 2.23 to 2.30 Å. Those two atoms are 4.08 Å apart.", "largest_force_eV_per_Å": 0.02, "triplet_above_the_closed_shell_at_this_structure_and_k_point_eV": 1.67, "nearest_and_most_shifted_atoms": {"columns": "atom, x, y and z (Å from the defect's middle), Bader charge (e), and initial-state shift (eV; Be 1s, In 3d, P 2p and Sn 3d) from its own site in the perfect crystal, or for one of the defect's own atoms from its reference. The initial-state shifts of In are rough here, with the d shell frozen, which has moved them by up to 0.6 eV, or more than their size", "rows": ["Sn1 -1.443 1.443 -0.028 +1.00 -0.28", "Be2 1.443 -1.443 0.029 +1.57 +0.31", "P3 0.143 -2.742 1.287 -1.04 -0.19", "P4 2.742 -0.143 1.288 -1.04 -0.19", "P5 2.717 -2.717 -1.308 -1.03 -0.19", "P6 0.114 -0.113 -1.296 -0.98 +0.26", "P7 -2.955 0.052 1.449 -0.83 +0.34", "P8 -0.052 2.955 1.449 -0.83 +0.34", "P9 -2.935 2.935 -1.455 -0.83 +0.42", "In10 1.478 1.406 2.876 +0.81 +0.05", "In11 -1.406 -1.478 2.876 +0.81 +0.05", "In12 4.317 -1.417 2.868 +0.82 -0.07", "In13 1.417 -4.317 2.868 +0.82 -0.07", "In14 4.300 -4.300 -0.037 +0.82 -0.05", "In15 -1.462 -1.419 -2.898 +0.82 +0.06", "In16 1.420 1.462 -2.898 +0.82 +0.06", "In17 -4.456 4.456 0.012 +0.82 +0.17"]}, "references": {"Be_In(-1)": "One Be lies on a 4-fold site of In, with 4 P at 2.24 Å.", "Sn_In(+1)": "One Sn lies on a 4-fold site of In, with 4 P at 2.53 Å."}, "primitive_cell_Å": ["2.9534 -2.9534 0.0000", "-2.9534 0.0000 -2.9533", "2.9534 2.9534 0.0000"], "supercell_matrix": [[-3, -6, -3], [-3, 0, 3], [-3, 0, -3]], "nearest_image_Å": 17.7}, "run_times": ["r²SCAN relaxation in VASP, with core levels and a triplet's single point, 3 runs (216 atoms): 741 to 1,553 s each on 16 vCPUs (AMD EPYC).", "r²SCAN relaxation of the perfect cell in VASP, with core levels (216 atoms): 286 s on 16 vCPUs (Intel Xeon).", "r²SCAN single point in VASP, and its Bader charges in critic2, 4 runs (216 atoms): 346 to 502 s each on 16 vCPUs (AMD EPYC, Intel Xeon).", "r²SCAN single points without a core hole and with each, in VASP, from a semilocal warm-up, 4 runs (216 atoms): 763 to 1,060 s each on 16 vCPUs (AMD EPYC, Intel Xeon).", "HSE06 single point without a core hole, in VASP, from a semilocal warm-up, 4 runs (216 atoms): 1,740 to 2,187 s each on 16 vCPUs (AMD EPYC, Intel Xeon).", "HSE06 single point with a core hole, in VASP, from a semilocal warm-up, 6 runs (216 atoms): 1,479 to 2,738 s each on 16 vCPUs (AMD EPYC).", "PBEsol single points without a core hole and with each, in VASP, from a semilocal warm-up, 4 runs (216 atoms): 291 to 615 s each on 16 vCPUs (AMD EPYC).", "PBEsol single point without a core hole, in VASP, from a semilocal warm-up (216 atoms): 126 s on 16 vCPUs (Intel Xeon)."]}